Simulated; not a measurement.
{"series": "O₂ molecules in amorphous In–Ga–Zn oxides in which Zn is 5/6 of the cations", "what_changes": "how much of the rest is Ga, in place of In, and the rate of cooling where the members' names differ in it", "about": "These values are gathered from the members' own records, and the series may have further members that aren't given here. A pair of members is compared in the methods that have both. The methods disagree on it if two put it in opposite orders, each by more than any stated margin, and it's otherwise too close to tell if one is within that margin. Signs are counted likewise. A percentage is null where the mean size is within the margin. Agreement between methods doesn't show that they're right.", "quantities": [{"quantity": "the mean over sites of the level (0/−2) from the conduction edge, in eV", "methods_and_checks": ["Plane-wave PAW DFT in our DFT code, in periodic amorphous cells of about 72 metal atoms that a learned potential quenched and r²SCAN relaxed. r²SCAN found the structures, and the hybrids are single points there. DD-PBE0 has 1/ε∞ of exact exchange, and HISS is a double range-separated hybrid. Each site is an O that was chosen beside its cell's widest void. \"HSE06, relaxed\" is no single point, but has each structure converged again in HSE06. At each charge DFT relaxed starting structures about the site. Where a first round of those gave a form of the wanted sort, with an even number of electrons, a learned potential proposed more. The lowest form of that sort was taken, which needn't be the lowest in the cell. Where hops were searched, it then settled, step by step, into any lower minimum that it reaches with its charge kept, either over less than 0.2 eV or, if that minimum is no hop away, by a way no higher than its lowest hop. The film wasn't annealed about it. The two added O stay bonded: as a molecule at 0, a superoxide at −1 and a peroxide at −2. Unlike other even forms, the molecule was relaxed with spin, as a triplet, and has to keep at least 1.4 of its spin of 2 on its own atoms. Two separate added O may lie lower, and so may the charge −4, as two oxide ions. The first starts lay within about 3.5 Å of the chosen O, and were followed wherever they relaxed to. No dispersion correction was added, which would lower a molecule's energy in the film. Its turning and rattling are treated as harmonic vibrations, which is crude in a wide void. A formation energy has the Fermi level at the same method's conduction edge, counts O from ½O₂ at rest, and has Kumagai and Oba's correction for a charge's images. A level (q/q′) is the Fermi level at which those charges' lowest forms tie. Unless they say otherwise, levels are counted from the same method's conduction edge in the perfect cell, with its atoms at rest, so a positive one is in the band. The valence edge is that cell's highest filled level, and a level under it means that the holes would rather be in the band. Two charges' forms may lie at different places, and what is calculated from both then includes the energy of that move. A site that has no such form, as one that traps nothing, has no value. Two sites that lead to one form count once. The methods share their sites, so they can agree on a difference that is only the sites' scatter. At 30 sites of ten such defects in three compositions, r²SCAN's search was repeated with up to twice the starts and other random shakes. Of their 55 forms, 51 kept their energy within 0.05 eV. The other four differed by 0.3 to 0.5 eV (20 to 35% of r²SCAN's mean gap), two each way, so a search can miss a lower form. In cells four times as large, relaxed again in r²SCAN at the lower cutoff and with no new search, 55 formation energies moved by 0.13 eV, and 39 levels by 0.12 (root mean squares; both about 9% of that gap). Those of charged added O, of two holes and of two trapped electrons moved by up to 0.5. At the same structures, 16 r²SCAN levels differed in VASP by 0.04 eV, and 47 formation energies by 0.08 (root mean squares; 3 and 6% of that gap). From each method's conduction edge, 27 two-electron levels of added O, and of N, F or Cl in an O's place, lay on average 0.60 eV higher in r²SCAN than in the RPA with G₀W₀'s edge, and 0.42 higher in HSE06 (20 and 14% of G₀W₀'s gap). DD-PBE0's and HISS's differed from the RPA's by 2 and 4% of it (root mean squares). No energy or level of this defect in an amorphous film was compared with a measurement, so those and their trends with composition are unchecked. We found no sound measured energy of a peroxide of In, Ga or Zn. In crystals, the enthalpies of making Li₂O₂, SrO₂ and BaO₂ from their metals' oxides and O₂ were compared with measured ones, at 298 K and with r²SCAN's harmonic modes. HSE06's were too high by 0.29 eV for each added O (a root mean square; 49% of their size), which misses our bar of 0.2 eV, DD-PBE0's by 49%, HISS's by 41% and r²SCAN's by 27%. HSE06's changes between metals were off by 17% of the measured changes, within our bar of 50%. HSE06's gap of amorphous InGaZnO₄ is 21% under measured ones, and DD-PBE0's and HISS's are 8 to 9% over."], "members": [{"member": "In:Ga:Zn = 1:0:5, cooled at 30 K/ps", "note": "Over 6 of 6 sites, with a standard error of about 0.10. Hops were searched at 6 sites, which lets a form settle lower.", "r²SCAN": -0.4, "HSE06": -0.71, "DD-PBE0": -1.03, "HISS": -1.23, "HSE06, relaxed": -0.7}, {"member": "In:Ga:Zn = 0:1:5, cooled at 30 K/ps", "note": "Over 6 of 7 sites, with a standard error of about 0.08. Hops were searched at 7 sites, which lets a form settle lower.", "r²SCAN": -0.54, "HSE06": -0.86, "DD-PBE0": -1.32, "HISS": -1.31, "HSE06, relaxed": -0.87}], "agreement": {"margin": 0.14, "all methods": {"on_each_member's_sign": {"agree": 2, "disagree": 0}, "on_each_pair's_order": {"agree": 0, "disagree": 0, "too_close_to_tell": 1}}, "HSE06 against r²SCAN": {"on_each_member's_sign": {"agree": 2, "disagree": 0}, "on_each_pair's_order": {"agree": 0, "disagree": 0, "too_close_to_tell": 1}, "mean_difference": -0.315, "mean_absolute_difference_as_percent_of_the_mean_size": 67.0, "mean_absolute_difference_in_changes_between_members_as_percent_of_their_mean_size": null}, "DD-PBE0 against r²SCAN": {"on_each_member's_sign": {"agree": 2, "disagree": 0}, "on_each_pair's_order": {"agree": 0, "disagree": 0, "too_close_to_tell": 1}, "mean_difference": -0.705, "mean_absolute_difference_as_percent_of_the_mean_size": 150.0, "mean_absolute_difference_in_changes_between_members_as_percent_of_their_mean_size": null}, "HISS against r²SCAN": {"on_each_member's_sign": {"agree": 2, "disagree": 0}, "on_each_pair's_order": {"agree": 0, "disagree": 0, "too_close_to_tell": 1}, "mean_difference": -0.8, "mean_absolute_difference_as_percent_of_the_mean_size": 170.2, "mean_absolute_difference_in_changes_between_members_as_percent_of_their_mean_size": null}, "HSE06, relaxed against r²SCAN": {"on_each_member's_sign": {"agree": 2, "disagree": 0}, "on_each_pair's_order": {"agree": 0, "disagree": 0, "too_close_to_tell": 1}, "mean_difference": -0.315, "mean_absolute_difference_as_percent_of_the_mean_size": 67.0, "mean_absolute_difference_in_changes_between_members_as_percent_of_their_mean_size": null}}}, {"quantity": "the mean over sites of the level (0/−1) from the conduction edge, in eV", "methods_and_checks": ["Plane-wave PAW DFT in our DFT code, in periodic amorphous cells of about 72 metal atoms that a learned potential quenched and r²SCAN relaxed. r²SCAN found the structures, and the hybrids are single points there. DD-PBE0 has 1/ε∞ of exact exchange, and HISS is a double range-separated hybrid. Each site is an O that was chosen beside its cell's widest void. \"HSE06, relaxed\" is no single point, but has each structure converged again in HSE06. At each charge DFT relaxed starting structures about the site. Where a first round of those gave a form of the wanted sort, with an even number of electrons, a learned potential proposed more. The lowest form of that sort was taken, which needn't be the lowest in the cell. Where hops were searched, it then settled, step by step, into any lower minimum that it reaches with its charge kept, either over less than 0.2 eV or, if that minimum is no hop away, by a way no higher than its lowest hop. The film wasn't annealed about it. The two added O stay bonded: as a molecule at 0, a superoxide at −1 and a peroxide at −2. Unlike other even forms, the molecule was relaxed with spin, as a triplet, and has to keep at least 1.4 of its spin of 2 on its own atoms. Two separate added O may lie lower, and so may the charge −4, as two oxide ions. The first starts lay within about 3.5 Å of the chosen O, and were followed wherever they relaxed to. No dispersion correction was added, which would lower a molecule's energy in the film. Its turning and rattling are treated as harmonic vibrations, which is crude in a wide void. A formation energy has the Fermi level at the same method's conduction edge, counts O from ½O₂ at rest, and has Kumagai and Oba's correction for a charge's images. A level (q/q′) is the Fermi level at which those charges' lowest forms tie. Unless they say otherwise, levels are counted from the same method's conduction edge in the perfect cell, with its atoms at rest, so a positive one is in the band. The valence edge is that cell's highest filled level, and a level under it means that the holes would rather be in the band. Two charges' forms may lie at different places, and what is calculated from both then includes the energy of that move. A site that has no such form, as one that traps nothing, has no value. Two sites that lead to one form count once. The methods share their sites, so they can agree on a difference that is only the sites' scatter. At 30 sites of ten such defects in three compositions, r²SCAN's search was repeated with up to twice the starts and other random shakes. Of their 55 forms, 51 kept their energy within 0.05 eV. The other four differed by 0.3 to 0.5 eV (20 to 35% of r²SCAN's mean gap), two each way, so a search can miss a lower form. In cells four times as large, relaxed again in r²SCAN at the lower cutoff and with no new search, 55 formation energies moved by 0.13 eV, and 39 levels by 0.12 (root mean squares; both about 9% of that gap). Those of charged added O, of two holes and of two trapped electrons moved by up to 0.5. At the same structures, 16 r²SCAN levels differed in VASP by 0.04 eV, and 47 formation energies by 0.08 (root mean squares; 3 and 6% of that gap). From each method's conduction edge, 27 two-electron levels of added O, and of N, F or Cl in an O's place, lay on average 0.60 eV higher in r²SCAN than in the RPA with G₀W₀'s edge, and 0.42 higher in HSE06 (20 and 14% of G₀W₀'s gap). DD-PBE0's and HISS's differed from the RPA's by 2 and 4% of it (root mean squares). No energy or level of this defect in an amorphous film was compared with a measurement, so those and their trends with composition are unchecked. We found no sound measured energy of a peroxide of In, Ga or Zn. In crystals, the enthalpies of making Li₂O₂, SrO₂ and BaO₂ from their metals' oxides and O₂ were compared with measured ones, at 298 K and with r²SCAN's harmonic modes. HSE06's were too high by 0.29 eV for each added O (a root mean square; 49% of their size), which misses our bar of 0.2 eV, DD-PBE0's by 49%, HISS's by 41% and r²SCAN's by 27%. HSE06's changes between metals were off by 17% of the measured changes, within our bar of 50%. HSE06's gap of amorphous InGaZnO₄ is 21% under measured ones, and DD-PBE0's and HISS's are 8 to 9% over."], "members": [{"member": "In:Ga:Zn = 1:0:5, cooled at 30 K/ps", "note": "Over 6 of 6 sites, with a standard error of about 0.11. Hops were searched at 6 sites, which lets a form settle lower.", "r²SCAN": -0.69, "HSE06": -1.07, "DD-PBE0": -1.39, "HISS": -1.65, "HSE06, relaxed": -1.05}, {"member": "In:Ga:Zn = 0:1:5, cooled at 30 K/ps", "note": "Over 7 of 7 sites, with a standard error of about 0.08. Hops were searched at 7 sites, which lets a form settle lower.", "r²SCAN": -0.62, "HSE06": -0.97, "DD-PBE0": -1.44, "HISS": -1.43}], "agreement": {"margin": 0.16, "all methods": {"on_each_member's_sign": {"agree": 2, "disagree": 0}, "on_each_pair's_order": {"agree": 0, "disagree": 0, "too_close_to_tell": 1}}, "HSE06 against r²SCAN": {"on_each_member's_sign": {"agree": 2, "disagree": 0}, "on_each_pair's_order": {"agree": 0, "disagree": 0, "too_close_to_tell": 1}, "mean_difference": -0.365, "mean_absolute_difference_as_percent_of_the_mean_size": 55.7, "mean_absolute_difference_in_changes_between_members_as_percent_of_their_mean_size": null}, "DD-PBE0 against r²SCAN": {"on_each_member's_sign": {"agree": 2, "disagree": 0}, "on_each_pair's_order": {"agree": 0, "disagree": 0, "too_close_to_tell": 1}, "mean_difference": -0.76, "mean_absolute_difference_as_percent_of_the_mean_size": 116.0, "mean_absolute_difference_in_changes_between_members_as_percent_of_their_mean_size": null}, "HISS against r²SCAN": {"on_each_member's_sign": {"agree": 2, "disagree": 0}, "on_each_pair's_order": {"agree": 0, "disagree": 0, "too_close_to_tell": 1}, "mean_difference": -0.885, "mean_absolute_difference_as_percent_of_the_mean_size": 135.1, "mean_absolute_difference_in_changes_between_members_as_percent_of_their_mean_size": null}}}, {"quantity": "the mean over sites of the level (−1/−2) from the conduction edge, in eV", "methods_and_checks": ["Plane-wave PAW DFT in our DFT code, in periodic amorphous cells of about 72 metal atoms that a learned potential quenched and r²SCAN relaxed. r²SCAN found the structures, and the hybrids are single points there. DD-PBE0 has 1/ε∞ of exact exchange, and HISS is a double range-separated hybrid. Each site is an O that was chosen beside its cell's widest void. \"HSE06, relaxed\" is no single point, but has each structure converged again in HSE06. At each charge DFT relaxed starting structures about the site. Where a first round of those gave a form of the wanted sort, with an even number of electrons, a learned potential proposed more. The lowest form of that sort was taken, which needn't be the lowest in the cell. Where hops were searched, it then settled, step by step, into any lower minimum that it reaches with its charge kept, either over less than 0.2 eV or, if that minimum is no hop away, by a way no higher than its lowest hop. The film wasn't annealed about it. The two added O stay bonded: as a molecule at 0, a superoxide at −1 and a peroxide at −2. Unlike other even forms, the molecule was relaxed with spin, as a triplet, and has to keep at least 1.4 of its spin of 2 on its own atoms. Two separate added O may lie lower, and so may the charge −4, as two oxide ions. The first starts lay within about 3.5 Å of the chosen O, and were followed wherever they relaxed to. No dispersion correction was added, which would lower a molecule's energy in the film. Its turning and rattling are treated as harmonic vibrations, which is crude in a wide void. A formation energy has the Fermi level at the same method's conduction edge, counts O from ½O₂ at rest, and has Kumagai and Oba's correction for a charge's images. A level (q/q′) is the Fermi level at which those charges' lowest forms tie. Unless they say otherwise, levels are counted from the same method's conduction edge in the perfect cell, with its atoms at rest, so a positive one is in the band. The valence edge is that cell's highest filled level, and a level under it means that the holes would rather be in the band. Two charges' forms may lie at different places, and what is calculated from both then includes the energy of that move. A site that has no such form, as one that traps nothing, has no value. Two sites that lead to one form count once. The methods share their sites, so they can agree on a difference that is only the sites' scatter. At 30 sites of ten such defects in three compositions, r²SCAN's search was repeated with up to twice the starts and other random shakes. Of their 55 forms, 51 kept their energy within 0.05 eV. The other four differed by 0.3 to 0.5 eV (20 to 35% of r²SCAN's mean gap), two each way, so a search can miss a lower form. In cells four times as large, relaxed again in r²SCAN at the lower cutoff and with no new search, 55 formation energies moved by 0.13 eV, and 39 levels by 0.12 (root mean squares; both about 9% of that gap). Those of charged added O, of two holes and of two trapped electrons moved by up to 0.5. At the same structures, 16 r²SCAN levels differed in VASP by 0.04 eV, and 47 formation energies by 0.08 (root mean squares; 3 and 6% of that gap). From each method's conduction edge, 27 two-electron levels of added O, and of N, F or Cl in an O's place, lay on average 0.60 eV higher in r²SCAN than in the RPA with G₀W₀'s edge, and 0.42 higher in HSE06 (20 and 14% of G₀W₀'s gap). DD-PBE0's and HISS's differed from the RPA's by 2 and 4% of it (root mean squares). No energy or level of this defect in an amorphous film was compared with a measurement, so those and their trends with composition are unchecked. We found no sound measured energy of a peroxide of In, Ga or Zn. In crystals, the enthalpies of making Li₂O₂, SrO₂ and BaO₂ from their metals' oxides and O₂ were compared with measured ones, at 298 K and with r²SCAN's harmonic modes. HSE06's were too high by 0.29 eV for each added O (a root mean square; 49% of their size), which misses our bar of 0.2 eV, DD-PBE0's by 49%, HISS's by 41% and r²SCAN's by 27%. HSE06's changes between metals were off by 17% of the measured changes, within our bar of 50%. HSE06's gap of amorphous InGaZnO₄ is 21% under measured ones, and DD-PBE0's and HISS's are 8 to 9% over."], "members": [{"member": "In:Ga:Zn = 1:0:5, cooled at 30 K/ps", "note": "Over 6 of 6 sites, with a standard error of about 0.19. Hops were searched at 6 sites, which lets a form settle lower.", "r²SCAN": -0.11, "HSE06": -0.35, "DD-PBE0": -0.67, "HISS": -0.8, "HSE06, relaxed": -0.36}, {"member": "In:Ga:Zn = 0:1:5, cooled at 30 K/ps", "note": "Over 6 of 7 sites, with a standard error of about 0.10. Hops were searched at 7 sites, which lets a form settle lower.", "r²SCAN": -0.44, "HSE06": -0.69, "DD-PBE0": -1.14, "HISS": -1.12, "HSE06, relaxed": -0.7}], "agreement": {"margin": 0.27, "all methods": {"on_each_member's_sign": {"agree": 1, "disagree": 0, "too_close_to_tell": 1}, "on_each_pair's_order": {"agree": 1, "disagree": 0}}, "HSE06 against r²SCAN": {"on_each_member's_sign": {"agree": 1, "disagree": 0, "too_close_to_tell": 1}, "on_each_pair's_order": {"agree": 1, "disagree": 0}, "mean_difference": -0.245, "mean_absolute_difference_as_percent_of_the_mean_size": 89.1, "mean_absolute_difference_in_changes_between_members_as_percent_of_their_mean_size": 3.0}, "DD-PBE0 against r²SCAN": {"on_each_member's_sign": {"agree": 1, "disagree": 0, "too_close_to_tell": 1}, "on_each_pair's_order": {"agree": 1, "disagree": 0}, "mean_difference": -0.63, "mean_absolute_difference_as_percent_of_the_mean_size": 229.1, "mean_absolute_difference_in_changes_between_members_as_percent_of_their_mean_size": 42.4}, "HISS against r²SCAN": {"on_each_member's_sign": {"agree": 1, "disagree": 0, "too_close_to_tell": 1}, "on_each_pair's_order": {"agree": 1, "disagree": 0}, "mean_difference": -0.685, "mean_absolute_difference_as_percent_of_the_mean_size": 249.1, "mean_absolute_difference_in_changes_between_members_as_percent_of_their_mean_size": 3.0}, "HSE06, relaxed against r²SCAN": {"on_each_member's_sign": {"agree": 1, "disagree": 0, "too_close_to_tell": 1}, "on_each_pair's_order": {"agree": 1, "disagree": 0}, "mean_difference": -0.255, "mean_absolute_difference_as_percent_of_the_mean_size": 92.7, "mean_absolute_difference_in_changes_between_members_as_percent_of_their_mean_size": 3.0}}}, {"quantity": "the mean over sites of the correlation energy U, which is the second electron's level less the first's, in eV", "methods_and_checks": ["Plane-wave PAW DFT in our DFT code, in periodic amorphous cells of about 72 metal atoms that a learned potential quenched and r²SCAN relaxed. r²SCAN found the structures, and the hybrids are single points there. DD-PBE0 has 1/ε∞ of exact exchange, and HISS is a double range-separated hybrid. Each site is an O that was chosen beside its cell's widest void. \"HSE06, relaxed\" is no single point, but has each structure converged again in HSE06. At each charge DFT relaxed starting structures about the site. Where a first round of those gave a form of the wanted sort, with an even number of electrons, a learned potential proposed more. The lowest form of that sort was taken, which needn't be the lowest in the cell. Where hops were searched, it then settled, step by step, into any lower minimum that it reaches with its charge kept, either over less than 0.2 eV or, if that minimum is no hop away, by a way no higher than its lowest hop. The film wasn't annealed about it. The two added O stay bonded: as a molecule at 0, a superoxide at −1 and a peroxide at −2. Unlike other even forms, the molecule was relaxed with spin, as a triplet, and has to keep at least 1.4 of its spin of 2 on its own atoms. Two separate added O may lie lower, and so may the charge −4, as two oxide ions. The first starts lay within about 3.5 Å of the chosen O, and were followed wherever they relaxed to. No dispersion correction was added, which would lower a molecule's energy in the film. Its turning and rattling are treated as harmonic vibrations, which is crude in a wide void. A formation energy has the Fermi level at the same method's conduction edge, counts O from ½O₂ at rest, and has Kumagai and Oba's correction for a charge's images. A level (q/q′) is the Fermi level at which those charges' lowest forms tie. Unless they say otherwise, levels are counted from the same method's conduction edge in the perfect cell, with its atoms at rest, so a positive one is in the band. The valence edge is that cell's highest filled level, and a level under it means that the holes would rather be in the band. Two charges' forms may lie at different places, and what is calculated from both then includes the energy of that move. A site that has no such form, as one that traps nothing, has no value. Two sites that lead to one form count once. The methods share their sites, so they can agree on a difference that is only the sites' scatter. At 30 sites of ten such defects in three compositions, r²SCAN's search was repeated with up to twice the starts and other random shakes. Of their 55 forms, 51 kept their energy within 0.05 eV. The other four differed by 0.3 to 0.5 eV (20 to 35% of r²SCAN's mean gap), two each way, so a search can miss a lower form. In cells four times as large, relaxed again in r²SCAN at the lower cutoff and with no new search, 55 formation energies moved by 0.13 eV, and 39 levels by 0.12 (root mean squares; both about 9% of that gap). Those of charged added O, of two holes and of two trapped electrons moved by up to 0.5. At the same structures, 16 r²SCAN levels differed in VASP by 0.04 eV, and 47 formation energies by 0.08 (root mean squares; 3 and 6% of that gap). From each method's conduction edge, 27 two-electron levels of added O, and of N, F or Cl in an O's place, lay on average 0.60 eV higher in r²SCAN than in the RPA with G₀W₀'s edge, and 0.42 higher in HSE06 (20 and 14% of G₀W₀'s gap). DD-PBE0's and HISS's differed from the RPA's by 2 and 4% of it (root mean squares). No energy or level of this defect in an amorphous film was compared with a measurement, so those and their trends with composition are unchecked. We found no sound measured energy of a peroxide of In, Ga or Zn. In crystals, the enthalpies of making Li₂O₂, SrO₂ and BaO₂ from their metals' oxides and O₂ were compared with measured ones, at 298 K and with r²SCAN's harmonic modes. HSE06's were too high by 0.29 eV for each added O (a root mean square; 49% of their size), which misses our bar of 0.2 eV, DD-PBE0's by 49%, HISS's by 41% and r²SCAN's by 27%. HSE06's changes between metals were off by 17% of the measured changes, within our bar of 50%. HSE06's gap of amorphous InGaZnO₄ is 21% under measured ones, and DD-PBE0's and HISS's are 8 to 9% over."], "members": [{"member": "In:Ga:Zn = 1:0:5, cooled at 30 K/ps", "note": "Over 6 of 6 sites, with a standard error of about 0.25. Hops were searched at 6 sites, which lets a form settle lower.", "r²SCAN": 0.59, "HSE06": 0.71, "DD-PBE0": 0.72, "HISS": 0.85, "HSE06, relaxed": 0.69}, {"member": "In:Ga:Zn = 0:1:5, cooled at 30 K/ps", "note": "Over 7 of 7 sites, with a standard error of about 0.10. Hops were searched at 7 sites, which lets a form settle lower.", "r²SCAN": 0.16, "HSE06": 0.25, "DD-PBE0": 0.26, "HISS": 0.29}], "agreement": {"margin": 0.35, "all methods": {"on_each_member's_sign": {"agree": 1, "disagree": 0, "too_close_to_tell": 1}, "on_each_pair's_order": {"agree": 1, "disagree": 0}}, "HSE06 against r²SCAN": {"on_each_member's_sign": {"agree": 1, "disagree": 0, "too_close_to_tell": 1}, "on_each_pair's_order": {"agree": 1, "disagree": 0}, "mean_difference": 0.105, "mean_absolute_difference_as_percent_of_the_mean_size": 28.0, "mean_absolute_difference_in_changes_between_members_as_percent_of_their_mean_size": 7.0}, "DD-PBE0 against r²SCAN": {"on_each_member's_sign": {"agree": 1, "disagree": 0, "too_close_to_tell": 1}, "on_each_pair's_order": {"agree": 1, "disagree": 0}, "mean_difference": 0.115, "mean_absolute_difference_as_percent_of_the_mean_size": 30.7, "mean_absolute_difference_in_changes_between_members_as_percent_of_their_mean_size": 7.0}, "HISS against r²SCAN": {"on_each_member's_sign": {"agree": 1, "disagree": 0, "too_close_to_tell": 1}, "on_each_pair's_order": {"agree": 1, "disagree": 0}, "mean_difference": 0.195, "mean_absolute_difference_as_percent_of_the_mean_size": 52.0, "mean_absolute_difference_in_changes_between_members_as_percent_of_their_mean_size": 30.2}}}, {"quantity": "the mean over sites of the formation energy at charge 0, in eV", "methods_and_checks": ["Plane-wave PAW DFT in our DFT code, in periodic amorphous cells of about 72 metal atoms that a learned potential quenched and r²SCAN relaxed. r²SCAN found the structures, and the hybrids are single points there. DD-PBE0 has 1/ε∞ of exact exchange, and HISS is a double range-separated hybrid. Each site is an O that was chosen beside its cell's widest void. \"HSE06, relaxed\" is no single point, but has each structure converged again in HSE06. At each charge DFT relaxed starting structures about the site. Where a first round of those gave a form of the wanted sort, with an even number of electrons, a learned potential proposed more. The lowest form of that sort was taken, which needn't be the lowest in the cell. Where hops were searched, it then settled, step by step, into any lower minimum that it reaches with its charge kept, either over less than 0.2 eV or, if that minimum is no hop away, by a way no higher than its lowest hop. The film wasn't annealed about it. The two added O stay bonded: as a molecule at 0, a superoxide at −1 and a peroxide at −2. Unlike other even forms, the molecule was relaxed with spin, as a triplet, and has to keep at least 1.4 of its spin of 2 on its own atoms. Two separate added O may lie lower, and so may the charge −4, as two oxide ions. The first starts lay within about 3.5 Å of the chosen O, and were followed wherever they relaxed to. No dispersion correction was added, which would lower a molecule's energy in the film. Its turning and rattling are treated as harmonic vibrations, which is crude in a wide void. A formation energy has the Fermi level at the same method's conduction edge, counts O from ½O₂ at rest, and has Kumagai and Oba's correction for a charge's images. A level (q/q′) is the Fermi level at which those charges' lowest forms tie. Unless they say otherwise, levels are counted from the same method's conduction edge in the perfect cell, with its atoms at rest, so a positive one is in the band. The valence edge is that cell's highest filled level, and a level under it means that the holes would rather be in the band. Two charges' forms may lie at different places, and what is calculated from both then includes the energy of that move. A site that has no such form, as one that traps nothing, has no value. Two sites that lead to one form count once. The methods share their sites, so they can agree on a difference that is only the sites' scatter. At 30 sites of ten such defects in three compositions, r²SCAN's search was repeated with up to twice the starts and other random shakes. Of their 55 forms, 51 kept their energy within 0.05 eV. The other four differed by 0.3 to 0.5 eV (20 to 35% of r²SCAN's mean gap), two each way, so a search can miss a lower form. In cells four times as large, relaxed again in r²SCAN at the lower cutoff and with no new search, 55 formation energies moved by 0.13 eV, and 39 levels by 0.12 (root mean squares; both about 9% of that gap). Those of charged added O, of two holes and of two trapped electrons moved by up to 0.5. At the same structures, 16 r²SCAN levels differed in VASP by 0.04 eV, and 47 formation energies by 0.08 (root mean squares; 3 and 6% of that gap). From each method's conduction edge, 27 two-electron levels of added O, and of N, F or Cl in an O's place, lay on average 0.60 eV higher in r²SCAN than in the RPA with G₀W₀'s edge, and 0.42 higher in HSE06 (20 and 14% of G₀W₀'s gap). DD-PBE0's and HISS's differed from the RPA's by 2 and 4% of it (root mean squares). No energy or level of this defect in an amorphous film was compared with a measurement, so those and their trends with composition are unchecked. We found no sound measured energy of a peroxide of In, Ga or Zn. In crystals, the enthalpies of making Li₂O₂, SrO₂ and BaO₂ from their metals' oxides and O₂ were compared with measured ones, at 298 K and with r²SCAN's harmonic modes. HSE06's were too high by 0.29 eV for each added O (a root mean square; 49% of their size), which misses our bar of 0.2 eV, DD-PBE0's by 49%, HISS's by 41% and r²SCAN's by 27%. HSE06's changes between metals were off by 17% of the measured changes, within our bar of 50%. HSE06's gap of amorphous InGaZnO₄ is 21% under measured ones, and DD-PBE0's and HISS's are 8 to 9% over."], "members": [{"member": "In:Ga:Zn = 1:0:5, cooled at 30 K/ps", "note": "Over 6 of 6 sites, with a standard error of about 0.17. Hops were searched at 6 sites, which lets a form settle lower.", "r²SCAN": 1.04, "HSE06": 1.67, "DD-PBE0": 1.66, "HISS": 1.61, "HSE06, relaxed": 1.61}, {"member": "In:Ga:Zn = 0:1:5, cooled at 30 K/ps", "note": "Over 6 of 7 sites, with a standard error of about 0.13. Hops were searched at 7 sites, which lets a form settle lower.", "r²SCAN": 0.34, "HSE06": 0.88, "DD-PBE0": 0.86, "HISS": 0.83, "HSE06, relaxed": 0.85}], "agreement": {"margin": 0.23, "all methods": {"on_each_member's_sign": {"agree": 2, "disagree": 0}, "on_each_pair's_order": {"agree": 1, "disagree": 0}}, "HSE06 against r²SCAN": {"on_each_member's_sign": {"agree": 2, "disagree": 0}, "on_each_pair's_order": {"agree": 1, "disagree": 0}, "mean_difference": 0.585, "mean_absolute_difference_as_percent_of_the_mean_size": 84.8, "mean_absolute_difference_in_changes_between_members_as_percent_of_their_mean_size": 12.9}, "DD-PBE0 against r²SCAN": {"on_each_member's_sign": {"agree": 2, "disagree": 0}, "on_each_pair's_order": {"agree": 1, "disagree": 0}, "mean_difference": 0.57, "mean_absolute_difference_as_percent_of_the_mean_size": 82.6, "mean_absolute_difference_in_changes_between_members_as_percent_of_their_mean_size": 14.3}, "HISS against r²SCAN": {"on_each_member's_sign": {"agree": 2, "disagree": 0}, "on_each_pair's_order": {"agree": 1, "disagree": 0}, "mean_difference": 0.53, "mean_absolute_difference_as_percent_of_the_mean_size": 76.8, "mean_absolute_difference_in_changes_between_members_as_percent_of_their_mean_size": 11.4}, "HSE06, relaxed against r²SCAN": {"on_each_member's_sign": {"agree": 2, "disagree": 0}, "on_each_pair's_order": {"agree": 1, "disagree": 0}, "mean_difference": 0.54, "mean_absolute_difference_as_percent_of_the_mean_size": 78.3, "mean_absolute_difference_in_changes_between_members_as_percent_of_their_mean_size": 8.6}}}, {"quantity": "the mean over sites of the formation energy at charge −1, in eV", "methods_and_checks": ["Plane-wave PAW DFT in our DFT code, in periodic amorphous cells of about 72 metal atoms that a learned potential quenched and r²SCAN relaxed. r²SCAN found the structures, and the hybrids are single points there. DD-PBE0 has 1/ε∞ of exact exchange, and HISS is a double range-separated hybrid. Each site is an O that was chosen beside its cell's widest void. \"HSE06, relaxed\" is no single point, but has each structure converged again in HSE06. At each charge DFT relaxed starting structures about the site. Where a first round of those gave a form of the wanted sort, with an even number of electrons, a learned potential proposed more. The lowest form of that sort was taken, which needn't be the lowest in the cell. Where hops were searched, it then settled, step by step, into any lower minimum that it reaches with its charge kept, either over less than 0.2 eV or, if that minimum is no hop away, by a way no higher than its lowest hop. The film wasn't annealed about it. The two added O stay bonded: as a molecule at 0, a superoxide at −1 and a peroxide at −2. Unlike other even forms, the molecule was relaxed with spin, as a triplet, and has to keep at least 1.4 of its spin of 2 on its own atoms. Two separate added O may lie lower, and so may the charge −4, as two oxide ions. The first starts lay within about 3.5 Å of the chosen O, and were followed wherever they relaxed to. No dispersion correction was added, which would lower a molecule's energy in the film. Its turning and rattling are treated as harmonic vibrations, which is crude in a wide void. A formation energy has the Fermi level at the same method's conduction edge, counts O from ½O₂ at rest, and has Kumagai and Oba's correction for a charge's images. A level (q/q′) is the Fermi level at which those charges' lowest forms tie. Unless they say otherwise, levels are counted from the same method's conduction edge in the perfect cell, with its atoms at rest, so a positive one is in the band. The valence edge is that cell's highest filled level, and a level under it means that the holes would rather be in the band. Two charges' forms may lie at different places, and what is calculated from both then includes the energy of that move. A site that has no such form, as one that traps nothing, has no value. Two sites that lead to one form count once. The methods share their sites, so they can agree on a difference that is only the sites' scatter. At 30 sites of ten such defects in three compositions, r²SCAN's search was repeated with up to twice the starts and other random shakes. Of their 55 forms, 51 kept their energy within 0.05 eV. The other four differed by 0.3 to 0.5 eV (20 to 35% of r²SCAN's mean gap), two each way, so a search can miss a lower form. In cells four times as large, relaxed again in r²SCAN at the lower cutoff and with no new search, 55 formation energies moved by 0.13 eV, and 39 levels by 0.12 (root mean squares; both about 9% of that gap). Those of charged added O, of two holes and of two trapped electrons moved by up to 0.5. At the same structures, 16 r²SCAN levels differed in VASP by 0.04 eV, and 47 formation energies by 0.08 (root mean squares; 3 and 6% of that gap). From each method's conduction edge, 27 two-electron levels of added O, and of N, F or Cl in an O's place, lay on average 0.60 eV higher in r²SCAN than in the RPA with G₀W₀'s edge, and 0.42 higher in HSE06 (20 and 14% of G₀W₀'s gap). DD-PBE0's and HISS's differed from the RPA's by 2 and 4% of it (root mean squares). No energy or level of this defect in an amorphous film was compared with a measurement, so those and their trends with composition are unchecked. We found no sound measured energy of a peroxide of In, Ga or Zn. In crystals, the enthalpies of making Li₂O₂, SrO₂ and BaO₂ from their metals' oxides and O₂ were compared with measured ones, at 298 K and with r²SCAN's harmonic modes. HSE06's were too high by 0.29 eV for each added O (a root mean square; 49% of their size), which misses our bar of 0.2 eV, DD-PBE0's by 49%, HISS's by 41% and r²SCAN's by 27%. HSE06's changes between metals were off by 17% of the measured changes, within our bar of 50%. HSE06's gap of amorphous InGaZnO₄ is 21% under measured ones, and DD-PBE0's and HISS's are 8 to 9% over."], "members": [{"member": "In:Ga:Zn = 1:0:5, cooled at 30 K/ps", "note": "Over 6 of 6 sites, with a standard error of about 0.27. Hops were searched at 6 sites, which lets a form settle lower.", "r²SCAN": 0.34, "HSE06": 0.6, "DD-PBE0": 0.27, "HISS": -0.04, "HSE06, relaxed": 0.56}, {"member": "In:Ga:Zn = 0:1:5, cooled at 30 K/ps", "note": "Over 6 of 7 sites, with a standard error of about 0.16. Hops were searched at 7 sites, which lets a form settle lower.", "r²SCAN": -0.25, "HSE06": -0.08, "DD-PBE0": -0.55, "HISS": -0.58, "HSE06, relaxed": -0.11}], "agreement": {"margin": 0.38, "all methods": {"on_each_member's_sign": {"agree": 0, "disagree": 0, "too_close_to_tell": 2}, "on_each_pair's_order": {"agree": 1, "disagree": 0}}, "HSE06 against r²SCAN": {"on_each_member's_sign": {"agree": 0, "disagree": 0, "too_close_to_tell": 2}, "on_each_pair's_order": {"agree": 1, "disagree": 0}, "mean_difference": 0.215, "mean_absolute_difference_as_percent_of_the_mean_size": null, "mean_absolute_difference_in_changes_between_members_as_percent_of_their_mean_size": 15.3}, "DD-PBE0 against r²SCAN": {"on_each_member's_sign": {"agree": 0, "disagree": 0, "too_close_to_tell": 2}, "on_each_pair's_order": {"agree": 1, "disagree": 0}, "mean_difference": -0.185, "mean_absolute_difference_as_percent_of_the_mean_size": null, "mean_absolute_difference_in_changes_between_members_as_percent_of_their_mean_size": 39.0}, "HISS against r²SCAN": {"on_each_member's_sign": {"agree": 0, "disagree": 0, "too_close_to_tell": 2}, "on_each_pair's_order": {"agree": 1, "disagree": 0}, "mean_difference": -0.355, "mean_absolute_difference_as_percent_of_the_mean_size": null, "mean_absolute_difference_in_changes_between_members_as_percent_of_their_mean_size": 8.5}, "HSE06, relaxed against r²SCAN": {"on_each_member's_sign": {"agree": 0, "disagree": 0, "too_close_to_tell": 2}, "on_each_pair's_order": {"agree": 1, "disagree": 0}, "mean_difference": 0.18, "mean_absolute_difference_as_percent_of_the_mean_size": null, "mean_absolute_difference_in_changes_between_members_as_percent_of_their_mean_size": 13.6}}}, {"quantity": "the mean over sites of the formation energy at charge −2, in eV", "methods_and_checks": ["Plane-wave PAW DFT in our DFT code, in periodic amorphous cells of about 72 metal atoms that a learned potential quenched and r²SCAN relaxed. r²SCAN found the structures, and the hybrids are single points there. DD-PBE0 has 1/ε∞ of exact exchange, and HISS is a double range-separated hybrid. Each site is an O that was chosen beside its cell's widest void. \"HSE06, relaxed\" is no single point, but has each structure converged again in HSE06. At each charge DFT relaxed starting structures about the site. Where a first round of those gave a form of the wanted sort, with an even number of electrons, a learned potential proposed more. The lowest form of that sort was taken, which needn't be the lowest in the cell. Where hops were searched, it then settled, step by step, into any lower minimum that it reaches with its charge kept, either over less than 0.2 eV or, if that minimum is no hop away, by a way no higher than its lowest hop. The film wasn't annealed about it. The two added O stay bonded: as a molecule at 0, a superoxide at −1 and a peroxide at −2. Unlike other even forms, the molecule was relaxed with spin, as a triplet, and has to keep at least 1.4 of its spin of 2 on its own atoms. Two separate added O may lie lower, and so may the charge −4, as two oxide ions. The first starts lay within about 3.5 Å of the chosen O, and were followed wherever they relaxed to. No dispersion correction was added, which would lower a molecule's energy in the film. Its turning and rattling are treated as harmonic vibrations, which is crude in a wide void. A formation energy has the Fermi level at the same method's conduction edge, counts O from ½O₂ at rest, and has Kumagai and Oba's correction for a charge's images. A level (q/q′) is the Fermi level at which those charges' lowest forms tie. Unless they say otherwise, levels are counted from the same method's conduction edge in the perfect cell, with its atoms at rest, so a positive one is in the band. The valence edge is that cell's highest filled level, and a level under it means that the holes would rather be in the band. Two charges' forms may lie at different places, and what is calculated from both then includes the energy of that move. A site that has no such form, as one that traps nothing, has no value. Two sites that lead to one form count once. The methods share their sites, so they can agree on a difference that is only the sites' scatter. At 30 sites of ten such defects in three compositions, r²SCAN's search was repeated with up to twice the starts and other random shakes. Of their 55 forms, 51 kept their energy within 0.05 eV. The other four differed by 0.3 to 0.5 eV (20 to 35% of r²SCAN's mean gap), two each way, so a search can miss a lower form. In cells four times as large, relaxed again in r²SCAN at the lower cutoff and with no new search, 55 formation energies moved by 0.13 eV, and 39 levels by 0.12 (root mean squares; both about 9% of that gap). Those of charged added O, of two holes and of two trapped electrons moved by up to 0.5. At the same structures, 16 r²SCAN levels differed in VASP by 0.04 eV, and 47 formation energies by 0.08 (root mean squares; 3 and 6% of that gap). From each method's conduction edge, 27 two-electron levels of added O, and of N, F or Cl in an O's place, lay on average 0.60 eV higher in r²SCAN than in the RPA with G₀W₀'s edge, and 0.42 higher in HSE06 (20 and 14% of G₀W₀'s gap). DD-PBE0's and HISS's differed from the RPA's by 2 and 4% of it (root mean squares). No energy or level of this defect in an amorphous film was compared with a measurement, so those and their trends with composition are unchecked. We found no sound measured energy of a peroxide of In, Ga or Zn. In crystals, the enthalpies of making Li₂O₂, SrO₂ and BaO₂ from their metals' oxides and O₂ were compared with measured ones, at 298 K and with r²SCAN's harmonic modes. HSE06's were too high by 0.29 eV for each added O (a root mean square; 49% of their size), which misses our bar of 0.2 eV, DD-PBE0's by 49%, HISS's by 41% and r²SCAN's by 27%. HSE06's changes between metals were off by 17% of the measured changes, within our bar of 50%. HSE06's gap of amorphous InGaZnO₄ is 21% under measured ones, and DD-PBE0's and HISS's are 8 to 9% over."], "members": [{"member": "In:Ga:Zn = 1:0:5, cooled at 30 K/ps", "note": "Over 6 of 6 sites, with a standard error of about 0.30. Hops were searched at 6 sites, which lets a form settle lower.", "r²SCAN": 0.23, "HSE06": 0.25, "DD-PBE0": -0.4, "HISS": -0.84, "HSE06, relaxed": 0.2}, {"member": "In:Ga:Zn = 0:1:5, cooled at 30 K/ps", "note": "Over 7 of 7 sites, with a standard error of about 0.13. Hops were searched at 7 sites, which lets a form settle lower.", "r²SCAN": -0.68, "HSE06": -0.76, "DD-PBE0": -1.68, "HISS": -1.68, "HSE06, relaxed": -0.8}], "agreement": {"margin": 0.42, "all methods": {"on_each_member's_sign": {"agree": 1, "disagree": 0, "too_close_to_tell": 1}, "on_each_pair's_order": {"agree": 1, "disagree": 0}}, "HSE06 against r²SCAN": {"on_each_member's_sign": {"agree": 1, "disagree": 0, "too_close_to_tell": 1}, "on_each_pair's_order": {"agree": 1, "disagree": 0}, "mean_difference": -0.03, "mean_absolute_difference_as_percent_of_the_mean_size": 11.0, "mean_absolute_difference_in_changes_between_members_as_percent_of_their_mean_size": 11.0}, "DD-PBE0 against r²SCAN": {"on_each_member's_sign": {"agree": 1, "disagree": 0, "too_close_to_tell": 1}, "on_each_pair's_order": {"agree": 1, "disagree": 0}, "mean_difference": -0.815, "mean_absolute_difference_as_percent_of_the_mean_size": 179.1, "mean_absolute_difference_in_changes_between_members_as_percent_of_their_mean_size": 40.7}, "HISS against r²SCAN": {"on_each_member's_sign": {"agree": 1, "disagree": 0, "too_close_to_tell": 1}, "on_each_pair's_order": {"agree": 1, "disagree": 0}, "mean_difference": -1.03, "mean_absolute_difference_as_percent_of_the_mean_size": 227.5, "mean_absolute_difference_in_changes_between_members_as_percent_of_their_mean_size": 7.7}, "HSE06, relaxed against r²SCAN": {"on_each_member's_sign": {"agree": 1, "disagree": 0, "too_close_to_tell": 1}, "on_each_pair's_order": {"agree": 1, "disagree": 0}, "mean_difference": -0.075, "mean_absolute_difference_as_percent_of_the_mean_size": 16.5, "mean_absolute_difference_in_changes_between_members_as_percent_of_their_mean_size": 9.9}}}]}